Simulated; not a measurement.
{"material": "amorphous Ge₂₀Te₃₀S₂₅Se₂₅", "nominal_atomic_percent": {"Ge": 20.0, "S": 25.0, "Se": 25.0, "Te": 30.0}, "how_its_cells_were_made": "A learned potential (a NEP) cooled 6 melts of about 100 atoms (starting temperature 1200 K) at 0.7 K/ps, under 0.3 GPa, and another, PET-MAD, annealed them. VASP, in r²SCAN+rVV10 without spin, then relaxed each glass's atoms and volume at 0 K. The melts were cooled under a load, which was chosen to bring six trial glasses near their measured densities. So fast a quench leaves more disorder than a real glass has, and the composition may really crystallise or unmix.", "cell": "Number 3 of 6. One cell's values scatter about the glass's.", "atoms_in_the_cell": {"Ge": 20, "S": 25, "Se": 25, "Te": 30}, "structure": {"method": "A learned potential's quench, last relaxed in r²SCAN+rVV10 by our DFT code.", "cubic_cell_side_angstrom": 14.81, "positions_angstrom": {"Ge": [[11.81, 2.33, 10.11], [14.06, 6.78, 13.52], [9.79, 0.21, 5.09], [11.68, 7.13, 4.66], [14.79, 8.67, 11.35], [10.36, 0.02, 1.6], [0.37, 3.28, 9.36], [13.08, 13.14, 0.45], [12.29, 13.23, 7.04], [12.67, 1.87, 6.3], [6.09, 6.41, 11.06], [5.98, 2.86, 10.28], [8.91, 4.17, 11.42], [0.17, 4.14, 0.64], [11.92, 5.62, 1.37], [11.28, 0.22, 12.98], [3.06, 3.69, 8.43], [10.1, 3.07, 14.53], [13.68, 5.26, 6.66], [14.05, 11.1, 9.23]], "S": [[11.4, 1.62, 4.49], [13.95, 1.84, 10.55], [10.31, 8.91, 4.79], [11.99, 2.14, 13.82], [4.99, 2.57, 8.31], [12.26, 12.45, 9.15], [4.81, 7.77, 12.14], [10.54, 6.1, 3.05], [11.59, 6.05, 6.59], [12.95, 7.45, 11.71], [10.39, 5.27, 14.6], [1.5, 2.19, 7.79], [13.86, 7.32, 4.07], [10.19, 13.95, 7.02], [0.12, 6.93, 5.79], [8.03, 3.34, 9.56], [14.37, 4.6, 13.34], [13.17, 3.88, 1.94], [1.23, 2.19, 0.75], [14.33, 10.84, 11.46], [12.59, 0.04, 1.8], [5.16, 4.42, 11.63], [1.17, 7.94, 13.12], [13.89, 5.04, 8.85], [2.14, 4.13, 10.43]], "Se": [[6.31, 6.78, 8.73], [13.62, 8.95, 8.31], [9.71, 13.85, 14.34], [4.07, 12.85, 14.0], [5.67, 2.9, 1.47], [12.44, 10.97, 1.22], [1.27, 12.1, 8.5], [3.08, 5.45, 6.89], [9.52, 2.23, 1.87], [13.11, 7.55, 0.73], [14.04, 0.02, 6.88], [1.66, 5.73, 1.54], [8.2, 2.74, 13.2], [12.75, 11.51, 5.52], [0.9, 8.17, 9.24], [8.37, 6.44, 11.79], [14.16, 3.42, 5.31], [4.95, 9.05, 5.26], [9.4, 13.48, 3.31], [7.96, 1.62, 5.62], [13.27, 13.76, 12.97], [5.84, 0.79, 11.44], [11.21, 4.43, 11.03], [10.48, 0.48, 10.78], [11.11, 2.67, 7.86]], "Te": [[4.19, 13.98, 1.49], [6.93, 8.04, 0.53], [10.43, 10.91, 11.59], [8.1, 12.19, 10.8], [5.18, 3.49, 3.98], [2.27, 14.37, 12.85], [5.19, 12.5, 8.75], [0.23, 13.65, 3.89], [1.18, 10.31, 0.27], [3.38, 5.39, 14.49], [6.56, 0.58, 1.51], [9.95, 10.52, 1.22], [1.92, 10.65, 6.51], [0.82, 13.03, 1.17], [6.21, 11.24, 4.82], [3.57, 0.09, 10.51], [4.33, 10.28, 10.19], [4.01, 1.2, 4.77], [6.6, 9.85, 11.73], [10.96, 10.08, 6.75], [6.58, 7.17, 4.72], [6.25, 14.55, 5.86], [2.89, 2.56, 13.85], [7.33, 11.42, 7.37], [3.18, 9.56, 1.97], [2.64, 12.7, 4.88], [5.64, 10.47, 1.12], [9.73, 9.21, 13.6], [3.9, 7.44, 8.39], [5.52, 6.44, 2.29]]}}, "density": {"method": "The volume that VASP's r²SCAN+rVV10 gave after the learned potential's quench.", "known_error": "It was about 4% under the measured density in 32 chalcogenide glasses and films.", "g_per_cm3": 4.12}, "thermal_conductivity": {"method": "Calculated by the harmonic theory of Allen and Feldman, in r²SCAN+rVV10 without spin, by our plane-wave PAW DFT code. That relaxed the cell's atoms again at its volume, to 0.003 eV/Å, and found its force constants by perturbation theory, at 300 eV and Γ. They were interpolated to 4×4×4 wavevectors, with the long-ranged forces of the Born charges. A mode's diffusivity sums its couplings to the others by the heat flux, and we gave that sum's delta function a Gaussian's standard deviation of 0.42 meV, which is four spacings of the lower half of the modes. The modes have Bose–Einstein statistics, and the structure is frozen at every temperature. Anharmonicity, the long free paths of sound waves, any electrons' heat and a film's interfaces are left out.", "known_error": "It usually reads low, and it failed its check on changes. For about 35 chalcogenide glasses and films at room temperature, it gave a median of about 0.75 of the measured value, and 0.6 to 1.15 for eight in ten. Most bulk selenides read about 0.7, as did Ge₂Sb₂Te₅, the best-measured film, while one laboratory's films and two Te-rich glasses mostly read high. It followed the changes among bulk Ge–Ga–Se glasses, but among like tellurides it did worse than assuming none. Other temperatures are unchecked, and many such glasses soften or crystallise below 600 K.", "at_300_k_w_per_m_k": 0.131, "along_x_y_and_z_at_300_k_w_per_m_k": [0.12, 0.139, 0.136], "by_temperature_w_per_m_k": {"100 K": 0.118, "150 K": 0.125, "200 K": 0.129, "250 K": 0.13, "300 K": 0.131, "400 K": 0.133, "500 K": 0.133, "600 K": 0.133}}, "dielectric_response": {"method": "Perturbation theory in r²SCAN+rVV10 by our DFT code, on one shifted k-point, with the ions' part from the harmonic modes at Γ. One soft mode can dominate that part in a cell.", "known_error": "These weren't checked against measurements, and defect levels in a quenched cell's gap can inflate them. In 99 chalcogenide cells the electronic constant was a median 6% above that of a method in VASP, and the static one 9%. In this cell, the program warned that the k-points may be too few for this response.", "electronic_dielectric_constant": 7.61, "static_dielectric_constant": 11.1, "mean_born_charges_e": {"Ge": 2.65, "S": -1.45, "Se": -0.93, "Te": 0.21}}, "run_times": ["r²SCAN+rVV10 relaxation, perturbation theory with a field and Allen–Feldman sums in our DFT code (100 atoms): 1,132 s on 16 vCPUs (AMD EPYC)."]}